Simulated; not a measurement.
{"formula": "MgMo2O7", "space_group": "P2_1", "property": "dielectric response", "method": {"name": "r²SCAN perturbation theory, at 0 K", "program": "dft"}, "notes": ["The indices and the reflectance, at normal incidence, hold well below the gap and above the vibrations, and the polarisability is by Clausius and Mossotti's relation. A single permittivity is a mean over directions, and the single index and the reflectance follow from the mean electronic permittivity. The principal indices are listed lowest first, and the birefringence is their spread.", "Tensors have x along a and y in the plane of a and b, and a Born tensor is that of the atom at its site's listed position, with a row for each direction of the field. An element's sites are numbered in the structure's order.", "The listed frequencies are harmonic, at Γ and transverse, with each degenerate set given once, and a negative one is imaginary. Stability away from Γ wasn't calculated.", "The remaining notes are on the crystal's structure and ground state.", "In a wide-gap oxide of Ti, V, Nb, Ta, Mo or W, the gap in r²SCAN is typically 0 to 15% below the measured edge of absorption, by our tests."], "caution": "Some of these results are doubtful; see the notes after them.", "values": {"static_permittivity": null, "electronic_permittivity": 2.98, "ionic_permittivity": null, "refractive_index": 1.73, "principal_refractive_indices": [1.685, 1.697, 1.797], "birefringence": 0.112, "reflectance_below_the_gap": 0.071, "electronic_polarisability_Å3_per_formula_unit": 15.1, "static_permittivity_tensor": null, "electronic_permittivity_tensor": [[2.94, 0, 0.17], [0, 2.88, 0], [0.17, 0, 3.13]], "born_charges_e": [{"site": "Mg", "mean": 2.76, "tensor": [[2.88, 0.16, -0.06], [-0.11, 2.51, -0.18], [-0.04, 0.19, 2.89]]}, {"site": "Mo1", "mean": 3.92, "tensor": [[3.48, -0.03, 0.11], [-0.06, 3.73, -0.01], [0.77, -0.25, 4.55]]}, {"site": "Mo2", "mean": 3.74, "tensor": [[3.95, -0.05, 0.91], [-0.15, 3.32, -0.01], [0.23, -0.11, 3.95]]}, {"site": "O1", "mean": -1.75, "tensor": [[-0.84, -0.1, -0.07], [-0.06, -2.1, -1.27], [-0.12, -0.94, -2.33]]}, {"site": "O2", "mean": -1.57, "tensor": [[-0.83, -0.04, 0.05], [-0.17, -2.26, 1.06], [0.05, 1.0, -1.6]]}, {"site": "O3", "mean": -1.08, "tensor": [[-1.47, -0.14, 0.82], [-0.22, -0.68, 0.04], [0.68, 0.05, -1.09]]}, {"site": "O4", "mean": -1.47, "tensor": [[-2.3, 0.51, 0.6], [0.48, -0.84, -0.31], [0.67, -0.19, -1.26]]}, {"site": "O5", "mean": -1.59, "tensor": [[-2.62, 0.8, -0.68], [0.66, -1.09, 0.34], [-0.5, 0.24, -1.06]]}, {"site": "O6", "mean": -1.91, "tensor": [[-1.73, 0.31, -1.63], [0.32, -0.59, 0.7], [-1.74, 0.62, -3.41]]}, {"site": "O7", "mean": -1.05, "tensor": [[-0.52, 0.33, -0.05], [0.25, -1.99, 0.12], [0.01, 0.25, -0.63]]}], "infrared_active_frequencies_cm-1": [-28, 46, 69, 73, 79, 83, 87, 101, 110, 110, 122, 122, 141, 150, 156, 180, 181, 195, 198, 208, 226, 238, 240, 273, 290, 291, 304, 308, 310, 325, 334, 339, 343, 354, 357, 368, 369, 391, 397, 421, 428, 492, 501, 753, 776, 843, 870, 890, 902, 924, 940, 954, 954, 987, 988, 1005, 1010], "permittivity_that_each_adds": null, "other_optical_frequencies_cm-1": [], "highest_polar_longitudinal_frequency_cm-1": 1020}, "structure": {"cell": {"a": 6.824, "b": 6.564, "c": 7.281, "beta": 102.82}, "sites": [["Mg", "2a", 0.03, 0, 0.1012], ["Mo", "2a", 0.0915, 0.4927, 0.3444], ["Mo", "2a", 0.4431, 0.4013, 0.7664], ["O", "2a", 0.0199, 0.3087, 0.1625], ["O", "2a", 0.0788, 0.7163, 0.2144], ["O", "2a", 0.0777, 1.0094, 0.5148], ["O", "2a", 0.2562, 0.4794, 0.8806], ["O", "2a", 0.3286, 0.0278, 0.1458], ["O", "2a", 0.342, 0.454, 0.5043], ["O", "2a", 0.4769, 0.1467, 0.7914]], "relaxed_in": "r²SCAN", "starting_structure": "a calculated one from the Alexandria database"}, "ground_state": {"method": "r²SCAN", "program": "dft", "energy_above_hull_meV_per_atom": 100, "magnetic_order": "none"}, "notes_on_the_results": {"notes": ["The static permittivity is too unsure to count as a result. A vibration at Γ is imaginary, at 28i cm⁻¹, so in r²SCAN the crystal would distort, unless zero-point motion or heat holds it. The ions' response holds only at a minimum. Moving the atoms along the vibration at 28i cm⁻¹ would lower the space group to P1. From the electrons and the real vibrations alone, the static permittivity would be 5.14 along b, and from 4.80 to 11.1 in the plane of a and c, with a mean of 7.01. That leaves out a polar vibration that came out imaginary or at zero, so a real crystal's value may be far higher for a field along that vibration's dipole.", "The lowest optical vibration's kinetic energy is 46% O, 43% Mo and 11% Mg, and the highest one's 90% O.", "By site, the lowest vibration's kinetic energy is 31% Mo1, 22% O2, 12% Mo2 and 11% Mg.", "The remaining notes are on the crystal's structure and ground state.", "The crystal's relaxation moved far from the starting structure.", "Another structure of this formula, a measured one (COD 2106441) in space group P2_1/c, lies 94 meV per atom below the crystal."], "on_the_method": {"known_error": "In our tests against measurements, in r²SCAN, electronic permittivities under 5, in transition metals' compounds, were typically 10% off (4 crystals)."}}, "run_times": {"this_property": ["r²SCAN DFPT Γ-point phonons, permittivity and Born charges with their ground state (20 atoms, 30 k-points, further k-points of its own for the field's response): 55 s on 16 vCPUs (AMD EPYC)."]}}